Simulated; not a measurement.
{"property": "how strain changes a point defect's energies", "host": "WC-type TaN", "formula": "TaN", "defect": "a vacancy of N", "symbol": "v_N", "method": "Plane-wave PAW DFT, in a supercell of 96 sites with 5×5×4 k-points, Methfessel–Paxton smearing of 0.2 eV and the defect's own symmetry, at 0 K and without vibrations, dispersion or spin–orbit coupling. It started on that site and was rattled and relaxed, and no other site was searched. PBEsol relaxed the atoms to 0.005 eV/Å without strain, and to 0.01 at each strain of the series. r²SCAN and RPBE each moved the atoms again, without strain. Each method has its own lattice and elastic constants, and its cutoff's middle is 510 eV in PBEsol, 570 eV in r²SCAN and 510 eV in RPBE. Each relaxed cell was searched for lower electronic states of that symmetry. A strained one starts from the unstrained structure and magnetic order, so another form may come lower under strain. Dipoles come from the stress less the perfect supercell's, averaged over the defect's own symmetry.", "known_error": "On about 4×4×4 k-points the main method (PBEsol, or RPBE in Fe, Co and Ni) missed 63 measured volumes of solutes and vacancies in elemental metals by just over 25% of their mean size on average, with every clear sign right, which narrowly fails a mark that was set beforehand. It was worst in iron and for both vacancies that were checked, whose contractions came out about twice the measured ones. No compound was checked. The series' departures from straight lines depend on the k-mesh, and are unsure.", "definitions": "Strain and stress are positive in tension. The conventional cell's a lies along x and its b in the plane of x and y, and tensors are listed as xx, yy, zz, yz, xz and xy. The elastic dipole is minus the formation energy's slope in the strain, with the atoms' chemical potentials fixed. The relaxation volume is that energy's slope in the pressure, where 1 Å³ is 6.24 meV/GPa. It's the crystal's change of volume at a fixed number of sites. An atom's listed neighbours are only its nearest, and may leave out bonds that are over about a tenth longer. So these volumes and the series leave out the new site that a vacancy's atom may take elsewhere, which its formation volume and enthalpy would include. Under biaxial strain the crystal is a film on the named plane with a free face, and under uniaxial stress a bar along the named direction with free sides, both by linear elasticity.", "notes": ["In this host the slopes under biaxial strain or uniaxial stress may depend on the k-mesh. In three of eight repeats on a finer k-mesh in non-cubic metals, a single defect's slope under biaxial strain or uniaxial stress moved by 12 to 17%, while its volume held.", "In PBEsol the program doubted the state or energy of the defect (carriers_across_gap)."], "host_crystal": {"space_group": "P-6m2", "a_b_c_Å": {"PBEsol": [2.924, 2.924, 2.871], "r²SCAN": [2.936, 2.936, 2.885], "RPBE": [2.964, 2.964, 2.913]}, "volume_per_atom_Å3": {"PBEsol": 10.63, "r²SCAN": 10.77, "RPBE": 11.08}, "bulk_modulus_GPa": {"PBEsol": 359, "r²SCAN": 356, "RPBE": 319}, "elastic_constants_in_PBEsol_GPa": {"C11": 666, "C12": 216, "C13": 156, "C33": 852, "C44": 254, "C66": 225}}, "structure_in_PBEsol": {"point_group_within_0.04_Å": "-6m2", "in_words": "A site of N, which in the perfect crystal has 6 neighbours at a mean 2.22 Å, is empty, with 6 Ta at 2.23 Å from its middle.", "nearest_atoms_Å": ["Ta 1.47 0.85 1.45", "Ta 0.00 -1.69 1.45", "Ta -1.47 0.85 -1.45", "Ta -1.47 0.85 1.45", "Ta 1.47 0.85 -1.45", "Ta 0.00 -1.69 -1.45"]}, "elastic_dipole_eV": {"PBEsol": [-2.0, -2.0, 1.7, 0.0, 0.0, 0.0], "r²SCAN": [-1.9, -1.9, 3.0, 0.0, 0.0, 0.0], "RPBE": [-1.4, -1.4, 2.3, 0.0, 0.0, 0.0]}, "relaxation_volume_Å3": {"PBEsol": -0.4, "r²SCAN": -0.2, "RPBE": -0.2}, "slopes_of_the_formation_energy": {"meV_per_%_of_biaxial_strain": {"(0 0 1)": {"PBEsol": 47, "r²SCAN": 48, "RPBE": 36}}, "meV_per_%_of_strain_under_uniaxial_stress": {"[1 0 0]": {"PBEsol": 17, "r²SCAN": 17, "RPBE": 13}}}, "agreement_of_the_methods": "Each of the defect's volumes and slopes has 3 methods. Of the 2 that aren't close to zero, they agree on every sign, and their range is a median 25% of the largest size.", "series_in_PBEsol": {"hydrostatic_pressure": {"volume_change_%": [-1.5, 0.0, 1.5], "pressure_GPa": [5.57, 0.0, -5.19], "defect": {"change_in_formation_energy_meV": [-19, 0, 9], "mean_distance_from_an_empty_site_of_N_to_its_neighbours_Å": [2.213, 2.227, 2.241]}}, "biaxial_strain_on_(0 0 1)": {"strain_%": [-2.0, -1.0, 0.0, 1.0, 2.0], "stress_GPa": [-17.87, -8.59, 0.0, 7.93, 15.24], "volume_change_per_unit_strain": 1.63, "defect": {"change_in_formation_energy_meV": [-136, -58, 0, 36, 49], "mean_distance_from_an_empty_site_of_N_to_its_neighbours_Å": [2.205, 2.216, 2.227, 2.239, 2.25]}}, "uniaxial_stress_along_[1 0 0]": {"strain_%": [-1.0, 0.0, 1.0], "stress_GPa": [-6.01, 0.0, 5.63], "volume_change_per_unit_strain": 0.58, "defect": {"change_in_formation_energy_meV": [-24, 0, 9], "mean_distance_from_an_empty_site_of_N_to_its_neighbours_Å": [2.223, 2.227, 2.231]}}}, "run_times": ["PBEsol relaxation, in the DFT code (95 atoms): 30 s on 32 vCPUs (AMD EPYC).", "PBEsol relaxation and search for lower states of the perfect supercell, in the DFT code (96 atoms): 102 s on 32 vCPUs (AMD EPYC).", "PBEsol relaxation and search for lower states, in the DFT code (95 atoms): 210 s on 32 vCPUs (AMD EPYC).", "PBEsol relaxations and searches for lower states under strain of the perfect supercell, in the DFT code, 3 runs (96 atoms): 244 to 500 s each on 32 vCPUs (AMD EPYC).", "PBEsol relaxations and searches for lower states under strain, in the DFT code, 3 runs (95 atoms): 585 to 1,185 s each on 32 vCPUs (AMD EPYC).", "r²SCAN relaxation and search for lower states of the perfect supercell, in the DFT code (96 atoms): 177 s on 32 vCPUs (AMD EPYC).", "r²SCAN relaxation and search for lower states, in the DFT code (95 atoms): 445 s on 32 vCPUs (AMD EPYC).", "RPBE relaxation and search for lower states of the perfect supercell, in the DFT code (96 atoms): 99 s on 32 vCPUs (AMD EPYC).", "RPBE relaxation and search for lower states, in the DFT code (95 atoms): 221 s on 32 vCPUs (AMD EPYC)."]}